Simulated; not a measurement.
{"formula": "Pd2Pt3Ag", "space_group": "P4/mmm", "property": "orbital make-up of the electronic states", "method": {"name": "r²SCAN, with Löwdin's projections of the states", "program": "our DFT code", "known_error": "In our tests on 61 crystals, our DFT code and VASP agreed within 0.05 eV on a centre and 1 point on a share nine times in ten, but another choice of orbitals often changes a share by 10 to 60% of itself, and typically moves a centre by 0.1 eV, or by 0.3 for an early metal's d and 0.7 for a metal's p."}, "notes": ["Our DFT code projects the states on free atoms' orbitals, made orthogonal by Löwdin's method, and our own script averages over energy, so counts and shares are approximate.", "A shell's centre is the mean energy of the middle 80% of its filled states, over all its element's atoms, and its marks are the means around their 10% and 90% points. Its count includes its share of the bonds, so a formally empty shell has one too.", "Energies are from the Fermi level, and states are counted down to −12 eV. A shell may have gaps between its marks, so its centre is a mean and needn't be a level. Weight in a distant band can pull a mark far out, and the centre too.", "Densities of states are of both spins, and are converged to about 5%, except beside narrow peaks and in dips. Those at the Fermi level are averaged over about 0.1 eV, so beside a steep edge they take in its tail.", "The rest of the states lies in shells that aren't named, such as most elements' outer s, or in no orbital, as between the atoms. Most metals' empty p shells aren't projected on, so their neighbours' counts and shares take in part of that weight.", "These states are calculated without spin–orbit coupling, which would split Pt 5d.", "The remaining notes are on the crystal's structure and ground state.", "The magnetic orders were compared without spin–orbit coupling, which is strong on Pt, and can change which is lowest."], "caution": "The crystal's structure or ground state is in some doubt; see the notes after the results.", "structure": {"cell": {"a": 2.768, "c": 12.099}, "sites": [["Pd", "2g", 0, 0, 0.1626], ["Pt", "1c", 0.5, 0.5, 0], ["Pt", "2h", 0.5, 0.5, 0.3249], ["Ag", "1b", 0, 0, 0.5]], "relaxed_in": "r²SCAN", "starting_structure": "a calculated one from the Alexandria database"}, "values": {"filled_shells": {"Pd 4d": {"electrons_per_atom": 9.2, "centre_eV": -2.81, "lower_mark_eV": -5.2, "upper_mark_eV": -0.5}, "Pt 5d": {"electrons_per_atom": 9.0, "centre_eV": -2.9, "lower_mark_eV": -5.4, "upper_mark_eV": -0.6}, "Ag 4d": {"electrons_per_atom": 9.8, "centre_eV": -4.34, "lower_mark_eV": -5.9, "upper_mark_eV": -2.3}}, "states_at_the_fermi_level_per_eV_per_atom": 1.13, "mean_states_per_eV_per_atom_in_ranges_from_the_fermi_level": {"−1.5 to 0 eV": 1.45, "−0.3 to 0 eV": 1.47, "0 to 0.3 eV": 0.92, "0 to 1.5 eV": 0.46}, "shares_at_the_fermi_level_percent": {"Pt 5d": 54, "Pd 4d": 36, "Ag 4d": 2, "the rest": 7}, "states_at_the_fermi_level_per_eV_per_atom_of_its_element": {"Pd 4d": 1.24, "Pt 5d": 1.23, "Ag 4d": 0.13}}, "ground_state": {"method": "r²SCAN", "program": "our DFT code", "energy_above_hull_meV_per_atom": 38, "magnetic_order": "ferromagnetic", "kind_of_order_is_decided_in_this_method": false}, "notes_on_the_results": {"notes": ["Within 1.5 eV of the Fermi level the density of states, per eV and atom and averaged over about 0.1 eV, is highest (1.61) at −0.50 eV. Within 1.5 eV of the Fermi level it is lowest (0.25) at the upper end of that range.", "The remaining notes are on the crystal's structure and ground state.", "The magnetic order is undecided, since the lowest states are too close to rank with confidence. DFT often gives a metal weak moments that the real one lacks, so this one's may not be real.", "Spin–orbit coupling takes the ground state's density of states at the Fermi level from 1.13 to 1.39 per eV per atom. So large a change may come from a sharp peak, and is then unreliable.", "Spin–orbit coupling takes the ground state's largest spin moment from 0.42 to 0.21 μB."]}, "run_times": {"this_property": ["Our DFT code, r²SCAN single point with density of states, 3 runs (6 atoms, 3,456-point k-mesh for the density of states, spin-polarised): from 23 s (507 k-points) to 35 s (1,805 k-points) on 16 vCPUs (AMD EPYC), summing to 84 s."]}}